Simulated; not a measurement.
{"formula": "Li16Ta2ON8", "space_group": "R-3", "property": "elastic stiffness", "method": {"name": "r²SCAN, from the stresses under strains of about 1% with the atoms relaxed, at 0 K", "program": "dft", "known_error": "In our tests of r²SCAN on semiconductors and insulators without moments, the bulk modulus was typically 6% from the measured one (167 crystals), and the shear modulus 4%, mostly too high (57)."}, "notes": ["The constants are the independent ones, in Voigt's notation, with x along a and y in the plane of a and b.", "The first three moduli are a polycrystal's, as Hill's means of Reuss's and Voigt's bounds, and they give the sound speeds and the Debye temperature. The hydrostatic bulk modulus is a single crystal's, in the limit of zero pressure. The minimum conductivity is Cahill's estimate of what vibrations alone would carry in the same solid fully disordered, at high temperature, and isn't the crystal's.", "An elastically stable crystal can still have unstable vibrations.", "The values leave out spin–orbit coupling.", "The remaining notes are on the crystal's structure and ground state.", "The gap in r²SCAN is typically 20 to 30% too narrow, by our tests."], "values": {"bulk_modulus_GPa": 87.6, "shear_modulus_GPa": 68.1, "young_modulus_GPa": 162, "poisson_ratio": 0.19, "elastically_stable": true, "elastic_constants_GPa": {"C11": 177, "C12": 36.4, "C13": 55.4, "C33": 141, "C44": 86.7, "C14": -0.1, "C15": 21.4}, "density_g_per_cm3": 3.87, "hydrostatic_bulk_modulus_GPa": 87.4, "bulk_modulus_bounds_GPa": [87.4, 87.7], "shear_modulus_bounds_GPa": [64.3, 71.9], "universal_anisotropy_index": 0.59, "bulk_over_shear_modulus": 1.29, "young_moduli_along_x_y_z_GPa": [147, 147, 113], "linear_compressibilities_along_x_y_z_per_TPa": [3.58, 3.58, 4.27], "longitudinal_sound_speed_km_per_s": 6.79, "transverse_sound_speed_km_per_s": 4.19, "mean_sound_speed_km_per_s": 4.63, "debye_temperature_K": 649, "minimum_lattice_thermal_conductivity_W_per_m_K": 1.9}, "structure": {"cell": {"a": 5.939, "c": 25.298}, "sites": [["Li", "6c", 0, 0, 0.0775], ["Li", "6c", 0, 0, 0.4174], ["Li", "18f", 0.0076, 0.3676, 0.3097], ["Li", "18f", 0.0239, 0.3898, 0.8085], ["Ta", "6c", 0, 0, 0.2494], ["O", "3a", 0, 0, 0], ["N", "6c", 0, 0, 0.3265], ["N", "18f", 0.0011, 0.3119, 0.2246]], "relaxed_in": "r²SCAN", "starting_structure": "a calculated one from the Materials Project"}, "ground_state": {"method": "r²SCAN", "program": "dft", "energy_above_hull_meV_per_atom": 0, "magnetic_order": "none"}, "run_times": {"this_property": ["r²SCAN relaxation in a fixed cell for the elastic constants, 5 runs (27 atoms, 81 k-points): from 6 s (1 step) to 23 s (5 steps) on 16 vCPUs (AMD EPYC), summing to 87 s."]}}